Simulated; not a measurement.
{"formula": "Cr2(PO4)(P2O7)", "space_group": "C2/c", "property": "lattice thermal conductivity", "of": {"temperature_K": 300}, "method": {"name": "the phonons' Boltzmann equation with three-phonon, four-phonon and isotope scattering but none by electrons or spins, and wave-like tunnelling between branches, on forces from r²SCAN+U", "program": "The DFT code, phono3py 4.13 and FourPhonon 1.3, with our own scripts for the force constants", "known_error": "In our test of r²SCAN near 300 K on 44 crystals that are bonded in three dimensions, it lay typically 13% above single crystals' measured values and 50% above polycrystals', and one in ten was off by a factor of 2. None of those was a metal or a magnet, or held hydrogen."}, "notes": ["The crystal is taken as perfectly ordered, and any mixing of its elements on one kind of site, as in a solid solution, would usually lower the conductivity, and greatly if their masses differ widely.", "The conductivity is a mean over directions, for the perfect lattice as it is at 0 K, whether or not that survives to this temperature.", "The force constants were fitted to the forces in 70 randomly displaced supercells, without the long-range forces of Born charges, which need a gap.", "The forces are those of the ferromagnetic state that was calculated, at 0 K. Heat that the spins carry is left out, and so is their scattering of phonons. That scattering would lower the lattice's part, above all where the spins are disordered.", "The strongest bonds set the cubic forces' share, which says little of a loosely held atom.", "The carriers' medians are weighted by the heat that each mode carries, and that of the free path needn't be the product of the other two. These medians follow whichever modes still carry the heat, so more scattering can raise them.", "Branches are counted from the lowest at each wavevector.", "The phonons' mesh has 150 wavevectors, and a listed mode's share of the heat is that of all its equivalent wavevectors together. The modes nearest Γ also stand for the longer waves that the mesh misses, so their shares, and those of the lowest frequencies, depend on the mesh. The four-phonon rates are sampled at random, so the lifetime and share of a mode that is scattered mostly that way can be far off.", "Tunnelling between branches is in the conductivity, and is left out of the shares of the heat and of the medians.", "An element's sites are numbered in the order in which the structure lists them.", "The heat capacity and the diffusivity too are the vibrations' alone.", "The supercells' electrons are smeared by 0.2 eV, which weakens any anomaly that comes from the Fermi surface.", "Wavevectors q are in the reciprocal axes of the conventional cell.", "The remaining notes are on the crystal's structure and ground state.", "In our tests on oxides, the gap in r²SCAN with a U missed measured ones by 0.5 eV on average, and was about as often too wide as too narrow.", "r²SCAN+U can choose the wrong magnetic order, or give one to a crystal that really has none."], "caution": "Some of these results are doubtful; see the notes after them.", "structure": {"cell": {"a": 11.436, "b": 8.37, "c": 8.713, "beta": 113.72}, "sites": [["Cr", "8f", 0.1259, 0.2392, 0.0391], ["P", "4e", 0, 0.0426, 0.25], ["P", "8f", 0.1097, 0.4364, 0.7099], ["O", "4e", 0, 0.4796, 0.25], ["O", "8f", 0.0446, 0.3232, 0.5652], ["O", "8f", 0.0769, 0.056, 0.9047], ["O", "8f", 0.0949, 0.1474, 0.2122], ["O", "8f", 0.1856, 0.4329, 0.1754], ["O", "8f", 0.1901, 0.3417, 0.8718]], "relaxed_in": "r²SCAN+U (U = 1 eV on Cr)", "starting_structure": "a calculated one from the Materials Project"}, "values": {"conductivity_W_per_m_K": 5.3, "conductivity_by_axis_W_per_m_K": {"a": 5.1, "b": 4.6, "c": 6.6}, "principal_conductivities_W_per_m_K": [4.6, 4.7, 6.6], "isotopically_pure_conductivity_W_per_m_K": 5.3, "conductivity_in_100_nm_grains_W_per_m_K": 3.4, "conductivity_by_axis_within_one_100_nm_grain_W_per_m_K": {"a": 3.0, "b": 3.3, "c": 4.2}, "frequency_below_which_heat_is_carried_in_100_nm_grains_cm-1": {"50%": 85, "90%": 243}, "percent_of_heat_by_the_lowest_three_branches_in_100_nm_grains": 53, "lattice_thermal_diffusivity_mm2_per_s": 2.4, "isochoric_heat_capacity_MJ_per_m3_K": 2.2, "heat_carriers": {"median_free_path_nm": 45, "median_speed_km_per_s": 4.1, "median_lifetime_ps": 10, "percent_of_heat_capacity_that_carries_half_the_heat": 0.5}, "frequency_below_which_heat_is_carried_cm-1": {"50%": 65, "90%": 186}, "percent_of_heat_by_frequency_cm-1": {"0 to 50": 30, "50 to 100": 44, "100 to 150": 13, "150 to 200": 5, "200 to 250": 3, "250 to 300": 2, "over 300": 4}, "percent_of_heat_by_branch": {"1": 21, "2": 34, "3": 11, "4": 10, "5": 3, "6": 3, "7 to 96": 18}, "modes_that_carry_the_most_heat": [{"branch": 2, "at": "q = (1/3, 0, 0)", "equivalent_wavevectors": 2, "frequency_cm-1": 45, "speed_km_per_s": 4.2, "lifetime_ps": 58, "percent_of_heat": 6.1}, {"branch": 2, "at": "q = (0, 0, 1/5)", "equivalent_wavevectors": 2, "frequency_cm-1": 44, "speed_km_per_s": 5.2, "lifetime_ps": 40, "percent_of_heat": 5.5}, {"branch": 1, "at": "q = (0, 0, 1/5)", "equivalent_wavevectors": 2, "frequency_cm-1": 36, "speed_km_per_s": 4.4, "lifetime_ps": 45, "percent_of_heat": 4.3}, {"branch": 2, "at": "q = (0, 1/5, 0)", "equivalent_wavevectors": 2, "frequency_cm-1": 42, "speed_km_per_s": 5.0, "lifetime_ps": 34, "percent_of_heat": 4.1}, {"branch": 4, "at": "q = (1/3, 0, −1/5)", "equivalent_wavevectors": 2, "frequency_cm-1": 72, "speed_km_per_s": 6.0, "lifetime_ps": 18, "percent_of_heat": 3.9}, {"branch": 2, "at": "q = (1/3, 1/5, 0)", "equivalent_wavevectors": 4, "frequency_cm-1": 61, "speed_km_per_s": 4.4, "lifetime_ps": 21, "percent_of_heat": 3.9}, {"branch": 1, "at": "q = (1/3, 0, −1/5)", "equivalent_wavevectors": 2, "frequency_cm-1": 41, "speed_km_per_s": 4.1, "lifetime_ps": 35, "percent_of_heat": 3.5}, {"branch": 3, "at": "q = (0, 0, 1/5)", "equivalent_wavevectors": 2, "frequency_cm-1": 54, "speed_km_per_s": 6.1, "lifetime_ps": 17, "percent_of_heat": 3.2}], "heat_capacity_weighted_anharmonic_linewidth_percent_of_frequency": 1.6, "cubic_forces_at_classical_thermal_displacements_percent_of_harmonic": 14, "four_phonon_percent_of_heat_carrying_phonons_scattering": 21, "tunnelling_percent_of_conductivity": 8}, "ground_state": {"method": "r²SCAN+U", "program": "dft", "energy_above_hull_meV_per_atom": 12, "magnetic_order": "ferromagnetic", "kind_of_order_is_decided_in_this_method": false}, "notes_on_the_results": {"notes": ["The direction of the lowest principal value lies along b.", "In r²SCAN+U the crystal has no gap, or one of under 0.1 eV. Heat that electrons carry, which is most of a good metal's, is left out, and so is their scattering of phonons. In our test, InAs, InSb and black phosphorus, whose calculated gaps are under 0.1 eV, came within 13% of their measured conductivities. Cu, TiC and θ-TaN came within 15% of the lattice's part in published calculations that have that scattering, but W was 4 times as high. Al was about 2 to 3.5 times as high as published even without it. TiN, HfN, TaC and NbC, which were checked for their high values, were 4 to 9 times as high as published lattice parts.", "The conductivity would be 37% higher without four-phonon scattering, and unchanged in the relaxation-time approximation.", "Our own correction for the longest sound waves, which phono3py's mesh samples poorly, gives 20% of the conductivity.", "The grains' walls are taken to scatter every phonon. The conductivity in grains includes 0.44 W/(m K) of tunnelling, which was calculated again with the walls' scattering added to the modes' widths. The values by axis within one grain include tunnelling.", "Tunnelling isn't calculated again for the mean values without four-phonon scattering and with one isotope of each element, but is held at 0.43 W/(m K).", "By the fitted force constants, the lowest optical mode at Γ is 57 cm⁻¹, with 92% of its kinetic energy on O (41% on O3 and 23% on O2); and the lowest mode of the waves that double the cell, at q = (1/2, 1/2, 0), is 73 cm⁻¹, with 85% of its kinetic energy on O (42% on O3 and 18% on O2) and 13% on P. A mode can be low because its atoms are heavy, so these shares needn't show which atom is held most loosely.", "A separate calculation of its harmonic spectrum, by frozen waves, found no imaginary mode at its own wavevectors.", "The remaining notes are on the crystal's structure and ground state.", "The magnetic order is undecided, since the lowest states are too close to rank with confidence."]}, "run_times": {"this_property": ["Drawing of randomly displaced supercells: 3 s on 4 vCPUs (AMD EPYC).", "r²SCAN+U single point, 74 runs (spin-polarised): from 82 s (96 atoms, 18 k-points) to 19 min (160 atoms, 24 k-points) on 16 vCPUs, summing to 5.8 h.", "phono3py and FourPhonon, phonon Boltzmann transport with three-phonon scattering and randomly sampled four-phonon processes, after a fit of force constants to given forces (32 atoms, 150 three-phonon q-points): 9.3 min on 16 vCPUs (AMD EPYC).", "Together these used 96 vCPU-hours."]}}